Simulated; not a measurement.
{"formula": "Ni4Zn", "space_group": "I4/m", "property": "magnetic ground state among collinear orders", "method": {"name": "r²SCAN", "program": "dft", "known_error": "On metals of V to Ni other than oxides and halides in our tests, it told rightly whether a magnet has a net moment or is an antiferromagnet in 82 of 96, made strong magnets' net moments 14% too large on average, and gave moments to 13 of 22 that have no magnetic order. Its competing phases and elements may have used any of our builds. Put on one zero, their energies agreed within 0.13 meV per atom in nine of ten, but about one magnetic run in fifty ended in another state."}, "notes": ["The moments are spins alone, and a site's is that within a sphere whose radius is about 0.4 of its atom's shortest bond.", "Moments that are too large can reverse the polarisation's sign, as they do in iron.", "In our tests r²SCAN made most magnetic metals' net moments too large, a few by over half. A weak moment can be several times too large, and even a large one may not be real."], "caution": "Some of these results are doubtful; see the notes after them.", "values": {"magnetic_order": "ferromagnetic", "kind_of_order_is_decided_in_this_method": true, "net_moment_μB_per_formula_unit": 2.14, "magnetisation_T": 0.46, "site_moments_μB": {"Ni": 0.6, "Zn": -0.03}, "spin_polarisation_at_fermi_level_percent": -56, "list_of_orders": [{"order": "parallel spins", "energy_meV_per_magnetic_atom": 0}, {"order": "spins opposed in none of the Ni–Ni pairs at 2.45 Å, none at 2.47 Å and half at 2.51 Å (0.5 μB on Ni)", "energy_meV_per_magnetic_atom": 29}, {"order": "spins opposed in all of the Ni–Ni pairs at 2.45 Å, half at 2.47 Å and 1/4 at 2.51 Å (0.3 μB on Ni)", "energy_meV_per_magnetic_atom": 39}, {"order": "spins opposed in all of the Ni–Ni pairs at 2.45 Å and none at 2.51 Å (0.4 μB on only half of the Ni)", "energy_meV_per_magnetic_atom": 41}]}, "structure": {"cell": {"a": 5.567, "c": 3.522}, "sites": [["Ni", "8h", 0.1964, 0.4008, 0], ["Zn", "2a", 0, 0, 0]], "relaxed_in": "r²SCAN", "starting_structure": "a calculated one from the Alexandria database"}, "ground_state": {"method": "r²SCAN", "program": "dft", "energy_above_hull_meV_per_atom": 19}, "notes_on_the_results": {"notes": ["By their coarse meshes of k-points, the list's energies can be several meV off.", "The polarisation is averaged over about 0.1 eV, and is negative since it favours the minority spin.", "This is the lowest state found from 11 collinear starts. The list's distances and energies, per Ni, are from rougher runs with fewer k-points, on the structure relaxed from parallel spins. With the two compared states relaxed and with the full k-points, the best other state lies 28 meV per Ni higher. The list leaves out further states, from +42 up."]}}